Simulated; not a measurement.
{"formula": "FePd", "space_group": "P4/mmm", "property": "plasma frequency and Fermi velocity", "method": {"name": "r²SCAN", "program": "The DFT code and BoltzTraP2 26.3.1", "known_error": "In our tests on 28 metals, its plasma frequencies missed the measured ones by 13% in the median and were mostly too high, most of all in the magnets Fe and FeSn, at 1.7 and 2.6 times the measured."}, "notes": ["BoltzTraP2 interpolated the bands from 585 irreducible k-points. The sums over the Fermi surface are at 300 K, without spin–orbit coupling. The plasma frequency is Drude's, unscreened. All electrons are taken to have one mean free path λ, which isn't calculated. Correlations that make electrons heavier are left out.", "These are the figures of the magnetic order that is given, and can change much with that order.", "The remaining notes are on the crystal's structure and ground state.", "r²SCAN puts the magnetic metals Cr, Fe and Co too low in energy beside many of their compounds, so one that has been made can seem unstable, most of all where that element is among its competing phases.", "r²SCAN can give a metal moments that are too large, or that the real one lacks, and can choose the wrong order."], "structure": {"cell": {"a": 2.706, "c": 3.738}, "sites": [["Fe", "1a", 0, 0, 0], ["Pd", "1d", 0.5, 0.5, 0.5]], "relaxed_in": "r²SCAN", "starting_structure": "a calculated one from the Materials Project"}, "values": {"plasma_frequency_eV": 6.89, "rms_fermi_velocity_1e5_m_per_s": 6.42, "resistivity_times_mean_free_path_1e-16_ohm_m2": 7.92, "lowest_plasma_frequency_eV": 6.78, "highest_plasma_frequency_eV": 7.11, "resistivity_times_mean_free_path_along_best_axis_1e-16_ohm_m2": 7.7, "resistivity_times_mean_free_path_along_worst_axis_1e-16_ohm_m2": 8.41, "spin_polarisation_of_current_percent": 37}, "ground_state": {"method": "r²SCAN", "program": "dft", "energy_above_hull_meV_per_atom": 3, "magnetic_order": "ferromagnetic"}, "notes_on_the_results": {"notes": ["The plasma frequency is 6.78 eV in the ab plane and 7.11 along c, with a root mean square of 6.89.", "The resistivity times λ is 7.70 × 10⁻¹⁶ Ω m² in the ab plane and 8.41 along c, with a harmonic mean of 7.92.", "The mean plasma frequency is 5.70 eV for the majority spin and 3.87 eV for the minority spin, which add in squares. In these sums the two spins have 0.12 and 0.48 states per eV and atom, with root-mean-square velocities of 11.7 and 4.04 × 10⁵ m/s. With one relaxation time, the current's spin polarisation is 37%, in favour of the majority spin."]}, "run_times": {"this_property": ["r²SCAN single point with band energies, 3 runs (2 atoms, 7,514 k-points, spin-polarised): from 17 s (bands at 245 k-points) to 20 s (bands at 320 k-points) on 4 vCPUs (AMD EPYC), summing to 56 s.", "BoltzTraP2, band interpolation and Boltzmann transport, 2 runs (2 atoms): 13 s (6 bands, 245 irreducible k-points) and 17 s (7 bands, 585 irreducible k-points) on 4 vCPUs (Intel Xeon).", "Together these used 5.7 vCPU-minutes."]}}